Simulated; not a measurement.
{"formula": "Cs2AuBrF8", "space_group": "Immm", "property": "electric field gradients and quadrupole couplings", "method": {"name": "r²SCAN", "program": "dft", "known_error": "These runs use's own PAW data, which differ from the ground state's."}, "notes": ["The gradients are for atoms at rest. Vzz is the tensor's principal value of largest size. A coupling is the size of eQVzz/h, for the isotope's tabulated quadrupole moment Q (Stone, IAEA, INDC(NDS)-0833, 2021). A site's number counts its element's sites in the structure's order.", "Spin–orbit coupling is left out, which can move the gradients at and beside Au. In our tests it moved some heavy elements' by next to nothing, and Bi's in Bi₂Se₃ by over half.", "The remaining notes are on the crystal's structure and ground state.", "In our tests on compounds of Rh, Ir, Pd, Pt or Au with oxygen or a halogen, the gap in r²SCAN was typically 30 to 50% narrower than HSE06's, which may itself be too wide."], "values": {"sites": {"Cs": {"Vzz_1e21_V_per_m2": -4.56, "asymmetry": 0.28, "isotope": "133Cs", "quadrupole_coupling_size_MHz": 0.378, "highest_NQR_line_MHz": 0.08}, "Au": {"Vzz_1e21_V_per_m2": -14.9, "asymmetry": 0.32, "Vzz_axis": "along a", "isotope": "197Au", "quadrupole_coupling_size_MHz": 197, "highest_NQR_line_MHz": 100}, "Br": {"Vzz_1e21_V_per_m2": -157, "asymmetry": 0.01, "isotope": "79Br", "quadrupole_coupling_size_MHz": 1176, "highest_NQR_line_MHz": 588}, "F1": {"Vzz_1e21_V_per_m2": 20.1, "asymmetry": 0.21}, "F2": {"Vzz_1e21_V_per_m2": 19.8, "asymmetry": 0.18}, "F3": {"Vzz_1e21_V_per_m2": 22.7, "asymmetry": 0.05}}}, "structure": {"cell": {"a": 5.413, "b": 6.723, "c": 12.59}, "sites": [["Cs", "4i", 0, 0, 0.2179], ["Au", "2b", 0, 0.5, 0.5], ["Br", "2d", 0.5, 0, 0.5], ["F", "4g", 0, 0.2155, 0], ["F", "4j", 0.5, 0, 0.3472], ["F", "8l", 0, 0.3021, 0.3886]], "relaxed_in": "r²SCAN", "starting_structure": "a calculated one, made by putting other elements into a structure from the Materials Project or the Crystallography Open Database and relaxing it with the learned potential PET-OMat"}, "ground_state": {"method": "r²SCAN", "program": "dft", "energy_above_hull_meV_per_atom": 0, "magnetic_order": "none"}, "notes_on_the_results": {"notes": ["By Löwdin's projections in the DFT code, Au's d orbitals hold 8.82 electrons, and dxy + dx²−y² − (dxz + dyz)/2 − dz² is −0.88, with z along the axis of Vzz. These counts move charge from anions to cations, so they compare only between sites with like neighbours, and to about 0.03 electron. A positive imbalance makes Vzz more positive, but uneven p orbitals, which aren't counted, often outweigh it.", "The gradient at Au is less sure than the known error says. Those of linear gold(I) were 11 to 38% too small, and those of square-planar gold(III) up to 1.9 mm/s off, most of all where the measured one is near zero."]}, "run_times": {"this_property": ["r²SCAN single point with electric field gradients (12 atoms, 160 k-points): 18 s on 4 vCPUs (Intel Xeon).", "r²SCAN single point (12 atoms, 160 k-points): 24 s on 4 vCPUs (Intel Xeon).", "Together these used 2.8 vCPU-minutes."]}}